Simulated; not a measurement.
{"formula": "Tl3Cu3Ta2S8", "space_group": "C2", "property": "orbital make-up of the electronic states", "method": {"name": "r²SCAN+rVV10, with Löwdin's projections of the states", "program": "our DFT code", "known_error": "In our tests on 61 crystals, our DFT code and VASP agreed within 0.05 eV on a centre and 1 point on a share nine times in ten, but another choice of orbitals often changes a share by 10 to 60% of itself, and typically moves a centre by 0.1 eV, or by 0.3 for an early metal's d and 0.7 for a metal's p."}, "notes": ["Our DFT code projects the states on free atoms' orbitals, made orthogonal by Löwdin's method, and our own script averages over energy, so counts and shares are approximate.", "A shell's centre is the mean energy of the middle 80% of its filled states, over all its element's atoms, and its marks are the means around their 10% and 90% points. Its count includes its share of the bonds, so a formally empty shell has one too.", "Energies are from the valence-band top, and states are counted down to −12 eV, or −17 for Tl 6s, Tl 6p, Ta 5d and S 3p. A shell may have gaps between its marks, so its centre is a mean and needn't be a level. Weight in a distant band can pull a mark far out, and the centre too.", "The shares of the highest filled and the lowest empty state are means over any states that are degenerate with them. Those within 0.3 eV can differ, since a flatter band nearby can outweigh that state.", "The rest of the states lies in shells that aren't named, such as most elements' outer s, or in no orbital, as between the atoms. Most metals' empty p shells aren't projected on, so their neighbours' counts and shares take in part of that weight.", "These states are calculated without spin–orbit coupling, which would split Ta 5d and Tl 6p.", "The remaining notes are on the crystal's structure and ground state.", "A crystal with this formula and space group has been made, but this one began from another, predicted structure, and needn't have the same arrangement of atoms.", "r²SCAN+rVV10 puts Cu's and Ag's filled d levels too high, so such a compound's gap is typically 0.6 to 1.1 eV too narrow, and can close.", "With spin–orbit coupling a gap in r²SCAN+rVV10 is usually too narrow, so it needn't be nearer the real one than the gap without."], "caution": "The crystal's structure or ground state is in some doubt; see the notes after the results.", "structure": {"cell": {"a": 19.234, "b": 5.514, "c": 7.237, "beta": 96.32}, "sites": [["Tl", "2a", 0, 0, 0], ["Tl", "4c", 0.1785, 0.5091, 0.2071], ["Cu", "2b", 0, 0.747, 0.5], ["Cu", "4c", 0.1263, 0.2452, 0.6808], ["Ta", "4c", 0.1317, 0.745, 0.6911], ["S", "4c", 0.0383, 0.5094, 0.7564], ["S", "4c", 0.0945, -0.0202, 0.436], ["S", "4c", 0.1663, 0.0016, 0.9319], ["S", "4c", 0.2191, 0.4918, 0.6293]], "relaxed_in": "r²SCAN+rVV10", "starting_structure": "a calculated one from the Alexandria database"}, "values": {"filled_shells": {"Tl 6s": {"electrons_per_atom": 1.9, "centre_eV": -4.49, "lower_mark_eV": -5.9, "upper_mark_eV": -1.7}, "Tl 6p": {"electrons_per_atom": 0.9, "centre_eV": null, "lower_mark_eV": null, "upper_mark_eV": -1.0}, "Cu 3d": {"electrons_per_atom": 9.6, "centre_eV": -2.07, "lower_mark_eV": -3.8, "upper_mark_eV": -0.6}, "Ta 5d": {"electrons_per_atom": 3.8, "centre_eV": null, "lower_mark_eV": null, "upper_mark_eV": -1.2}, "S 3p": {"electrons_per_atom": 4.6, "centre_eV": -2.94, "lower_mark_eV": -5.0, "upper_mark_eV": -0.7}}, "shares_within_0.3_eV_of_the_valence_band_top_percent": {"S 3p": 57, "Cu 3d": 37, "Ta 5d": 2, "Tl 6p": 1, "Tl 6s": 1, "the rest": 2}, "shares_within_0.3_eV_of_the_conduction_band_bottom_percent": {"Ta 5d": 38, "Tl 6p": 30, "S 3p": 17, "Cu 3d": 4, "the rest": 11}, "shares_of_the_highest_filled_state_percent": {"S 3p": 63, "Cu 3d": 34, "Tl 6s": 1, "Tl 6p": 1, "the rest": 2}, "shares_of_the_lowest_empty_state_percent": {"Tl 6p": 39, "Ta 5d": 28, "S 3p": 15, "Cu 3d": 8, "the rest": 10}}, "ground_state": {"method": "r²SCAN+rVV10", "program": "our DFT code", "energy_above_hull_meV_per_atom": 0, "magnetic_order": "none"}, "notes_on_the_results": {"notes": ["Part of Tl 6p lies far down, among the s bands, which pull its lower mark down to −12.9 eV, and can pull its centre too, which comes out at −4.74 eV, so neither is given as a value.", "Part of Ta 5d lies far down, among the s bands, which pull its lower mark down to −9.5 eV, and can pull its centre too, which comes out at −3.50 eV, so neither is given as a value.", "The remaining notes are on the crystal's structure and ground state.", "The crystal's relaxation moved far from the starting structure."]}, "run_times": {"this_property": ["Our DFT code, r²SCAN+rVV10 single point with density of states (16 atoms, 100 k-points, 968-point k-mesh for the density of states): 2.9 min on 16 vCPUs (Intel Xeon)."]}}